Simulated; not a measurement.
{"formula": "Te", "space_group": "Pm-3m", "property": "optical response and colour of a metal", "method": {"name": "r²SCAN+rVV10", "program": "dft", "known_error": "In our tests on 21 metals, its reflectance near 633 nm missed the measured one by 4 percentage points in the median, but by 19 to 28 in copper, TiN and AuAl₂, and in an earlier test by 38 in VN."}, "notes": ["The spectrum is that of independent particles, without local fields or spin–orbit coupling. The free electrons' damping isn't calculated, but taken as 0.1 eV. The transitions between bands are smeared by 0.1 eV, and their lifetimes, which would smooth peaks and dips, are left out.", "A reflectance is a flat surface's at normal incidence, and the colour is that of its mirror reflection in daylight. They and ε are means over polarisations. The film is free-standing and has that mean ε, and the sunlight is AM1.5G. The sphere is far smaller than the wavelength, and a value for a range is a mean over photon energy.", "The lowest plasmon is taken as the first energy at which ε₁ rises through zero with an ε₂ under 2, or under 5 if that zero is sharp. The strongest peak of energy loss can lie far higher."], "structure": {"cell": {"a": 3.171}, "sites": [["Te", "1a", 0, 0, 0]], "relaxed_in": "r²SCAN+rVV10", "starting_structure": "a calculated one from the Materials Project"}, "values": {"unscreened_plasma_energy_of_free_electrons_eV": 11.03, "least_unscreened_plasma_energy_over_polarisations_eV": 10.96, "lowest_plasmon_eV": 5.47, "interband_onset_eV": null, "reflectance_percent": {"450 nm": 97, "550 nm": 97, "633 nm": 98, "650 nm": 98}, "permittivity_at_633_nm": {"ε1": -32, "ε2": 2.3}, "interband_ε2": {"0.5 eV": 66, "0.75 eV": 16, "1 eV": 5.9, "1.25 eV": 2.9, "1.5 eV": 1.6, "2 eV": 0.68, "3 eV": 0.2, "5 eV": 0.1}, "plasmonic_quality_−ε1/ε2_at_633_nm": 14, "colour_CIELAB": {"L*": 99, "a*": 0, "b*": 0, "C*": 0}, "sunlight_absorbed_by_an_opaque_piece_percent": 2, "daylight_through_a_10_nm_film_percent": 29, "absorption_of_a_small_sphere_in_water_um2_per_um3": {"400 to 700 nm": 1.4, "700 to 1350 nm": 0.24}, "mean_interband_ε2_from_800_to_2500_nm": 13}, "ground_state": {"method": "r²SCAN+rVV10", "program": "dft", "energy_above_hull_meV_per_atom": 66, "magnetic_order": "none"}, "notes_on_the_results": {"notes": ["The free electrons' plasma energy is 11.03 eV (11.1 at 45° from b, 11.1 at 45° from b and 11.0 along a). With the transitions between bands, the lowest plasmon lies at 5.47 eV, where the mean ε₁ rises through zero and ε₂, with the free electrons' part, is 0.23.", "Up to 8 eV, the mean ε₂ of the transitions between bands has a local peak of 9.6 at 7.2 eV. It is already over 1 at 0.3 eV, the lowest energy that is looked at, so no onset is given. But it falls under 1 higher up. Counting only energies below 5 eV, it stays there longest from 1.77 eV, and that stretch ends at 6.54 eV. A clear window, in which it stays under 1 just above the plasmon, is looked for only where the plasmon lies under 5 eV.", "Between 0.5 and 5 eV, a small sphere of it in water absorbs with its most prominent peak at 4.37 eV, where its cross-section for each volume is 1886 μm² per μm³ and ε is −3.6 + 0.23i. The sphere's plasmon needs ε₁ near −3.5 and a small ε₂.", "From 7.33 eV to 7.39 eV, ε₁ is negative for one polarisation and positive for another. But to count as hyperbolic it has to be larger in size than ε₂ in both, and no such range is 0.05 eV wide. Within that stretch it comes nearest at 7.36 eV, where ε is −0.24 + 8.6i at 45° from b and 0.25 + 8.8i along a.", "The remaining notes are on the crystal's structure and ground state.", "The crystal's relaxation began in space group Pmc2_1 with 4 atoms in the primitive cell, and ended within 0.03 Å of the higher symmetry of space group Pm-3m.", "The crystal lies 66 meV per atom above another structure of this formula, a measured one (COD 9008580) in space group P3_221, whose strongest bonds, judged by their lengths, form chains."]}, "run_times": {"this_property": ["r²SCAN+rVV10 single point with independent-particle optics (1 atom, 1,764 k-points, 10 empty bands, k·p interpolation between the k-points): 5.0 min on 4 vCPUs (AMD EPYC)."]}}